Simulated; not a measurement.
{"formula": "Zr6Ni7Al16", "space_group": "Fm-3m", "property": "electric field gradients and quadrupole couplings", "method": {"name": "r²SCAN", "program": "our DFT code", "known_error": "In our tests on 74 crystals, 83 quadrupole couplings of various elements lay typically 10% from the measured ones, and within 25% four times in five, though small ones can be far off."}, "notes": ["The gradients are for atoms at rest. Vzz is the tensor's principal value of largest size. A coupling is the size of eQVzz/h, for the isotope's tabulated quadrupole moment Q (Stone, IAEA, INDC(NDS)-0833, 2021). A site's number counts its element's sites in the structure's order."], "caution": "Some of these results are doubtful; see the notes after them.", "structure": {"cell": {"a": 12.017}, "sites": [["Zr", "24e", 0.3081, 0, 0], ["Ni", "4a", 0, 0, 0], ["Ni", "24d", 0, 0.25, 0.25], ["Al", "32f", 0.1191, 0.1191, 0.1191], ["Al", "32f", 0.333, 0.333, 0.333]], "relaxed_in": "r²SCAN", "starting_structure": "a calculated one from the Materials Project"}, "values": {"sites": {"Zr": {"Vzz_1e21_V_per_m2": 4.86, "asymmetry": 0.0, "isotope": "91Zr", "quadrupole_coupling_size_MHz": 20.7, "highest_NQR_line_MHz": 6.21}, "Ni1": {"Vzz_1e21_V_per_m2": 0.0}, "Ni2": {"Vzz_1e21_V_per_m2": -3.66, "asymmetry": 0.77, "isotope": "61Ni", "quadrupole_coupling_size_MHz": 14.3, "highest_NQR_line_MHz": 7.85}, "Al1": {"Vzz_1e21_V_per_m2": 0.02}, "Al2": {"Vzz_1e21_V_per_m2": 0.71, "asymmetry": 0.0, "Vzz_axis": "along ⟨111⟩", "isotope": "27Al", "quadrupole_coupling_size_MHz": 2.5, "highest_NQR_line_MHz": 0.75}}}, "ground_state": {"method": "r²SCAN", "program": "our DFT code", "energy_above_hull_meV_per_atom": 0, "magnetic_order": "none"}, "notes_on_the_results": {"notes": ["By Löwdin's projections, Al1's p orbital along the axis of Vzz holds 0.75 electrons, and the two across it 0.80 each on average; Al2's p orbital along the axis of Vzz holds 0.81 electrons, and the two across it 0.84 each on average. These counts move charge from anions to cations, so they compare only between sites with like neighbours, and to about 0.03 electron. In our tests an imbalance of under 0.2 electron followed the gradient poorly.", "The gradient at Ni2 is less sure than the known error says. In our repeats of gradients over 0.3 × 10²¹ V/m² that passed our other checks, our DFT code's and VASP's sizes differed by over a quarter at 17 of 48 sites of Ni and 12 of 44 of Ir, against 4% of all others.", "At Zr and Ni2, a coarser mesh of k-points may change the gradient by up to a quarter, or by 0.04 × 10²¹ V/m² where it is small.", "At Al1 the asymmetry comes out as 0.00, with Vzz along ⟨111⟩ (towards a neighbouring Ni), and 27Al's coupling and highest NQR line as 0.071 and 0.021 MHz. Only Vzz is given as a value, and it shows only that the gradient is near zero, since in a metal so small a one may be mostly the k-mesh's noise."]}, "run_times": {"this_property": ["Our DFT code, r²SCAN single point with electric field gradients (29 atoms, 6×6×6 k-mesh): 11 s on 16 vCPUs (AMD EPYC).", "Our DFT code, r²SCAN single point with electric field gradients (29 atoms, 5×5×5 k-mesh): 16 s on 4 vCPUs (AMD EPYC).", "Our DFT code, r²SCAN single point (29 atoms, 6×6×6 k-mesh): 13 s on 16 vCPUs (AMD EPYC).", "Together these used 7.5 vCPU-minutes."]}}